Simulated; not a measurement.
{"formula": "ErCo4B", "space_group": "P6/mmm", "property": "optical response and colour of a metal", "method": {"name": "r²SCAN", "program": "our DFT code", "known_error": "In our tests on 21 metals, its reflectance near 633 nm missed the measured one by 4 percentage points in the median, but by 19 to 28 in copper, TiN and AuAl₂, and in an earlier test by 38 in VN."}, "notes": ["The spectrum is that of independent particles, without local fields or spin–orbit coupling. The free electrons' damping isn't calculated, but taken as 0.1 eV. The transitions between bands are smeared by 0.1 eV, and their lifetimes, which would smooth peaks and dips, are left out.", "A reflectance is a flat surface's at normal incidence, and the colour is that of its mirror reflection in daylight. They and ε are means over polarisations. The film is free-standing and has that mean ε, and the sunlight is AM1.5G. The sphere is far smaller than the wavelength, and a value for a range is a mean over photon energy.", "These are the figures of the magnetic order that is given, and can change much with that order. The plasma energy and colour can be far off if the moments are false. Its magnetic order, with its orbitals, has less symmetry than the structure, and so adds to any difference between polarisations. Domains, or warmth, would average that part out. The 4f electrons of Er are held in the core, so every transition from or to them is missing.", "The lowest plasmon is taken as the first energy at which ε₁ rises through zero with an ε₂ under 2, or under 5 if that zero is sharp. The strongest peak of energy loss can lie far higher. Over 8 eV ε₁ often grazes zero, so the plasmon can be many eV wide, and another zero could have counted. Its energy hasn't been tested against measurement.", "The remaining notes are on the crystal's structure and ground state.", "Er is calculated as trivalent, with its 4f electrons held in the core, so their moment and levels are left out. Its PAW file is pslibrary's, regenerated with an added f projector that was set by agreement with VASP.", "r²SCAN puts the magnetic metals Cr, Fe and Co too low in energy beside many of their compounds, so one that has been made can seem unstable, most of all where that element is among its competing phases.", "r²SCAN can give a metal moments that are too large, or that the real one lacks, and can choose the wrong order."], "caution": "The crystal's structure or ground state is in some doubt; see the notes after the results.", "structure": {"cell": {"a": 4.982, "c": 6.748}, "sites": [["Er", "1a", 0, 0, 0], ["Er", "1b", 0, 0, 0.5], ["Co", "2c", "1/3", "2/3", 0], ["Co", "6i", 0.5, 0, 0.2857], ["B", "2d", "1/3", "2/3", 0.5]], "relaxed_in": "r²SCAN", "starting_structure": "a calculated one from the Materials Project"}, "values": {"unscreened_plasma_energy_of_free_electrons_eV": 3.37, "least_unscreened_plasma_energy_over_polarisations_eV": 2.84, "polarisation_of_plasmon_and_onset": "along c", "lowest_plasmon_eV": 16.02, "interband_onset_eV": null, "reflectance_percent": {"450 nm": 53, "550 nm": 58, "633 nm": 62, "650 nm": 62}, "permittivity_at_633_nm": {"ε1": -6.0, "ε2": 24}, "interband_ε2": {"0.5 eV": 72, "0.75 eV": 57, "1 eV": 50, "1.25 eV": 37, "1.5 eV": 31, "2 eV": 22, "3 eV": 14, "5 eV": 6.7}, "plasmonic_quality_−ε1/ε2_at_633_nm": 0.25, "colour_CIELAB": {"L*": 81, "a*": 1, "b*": 5, "C*": 5}, "sunlight_absorbed_by_an_opaque_piece_percent": 38, "daylight_through_a_10_nm_film_percent": 22, "width_of_hyperbolic_range_eV": 0.0, "absorption_of_a_small_sphere_in_water_um2_per_um3": {"400 to 700 nm": 15, "700 to 1350 nm": 4.1}, "mean_interband_ε2_from_800_to_2500_nm": 48}, "ground_state": {"method": "r²SCAN", "program": "our DFT code", "energy_above_hull_meV_per_atom": 46, "magnetic_order_without_4f_moments": "ferromagnetic", "kind_of_order_is_decided_in_this_method": false}, "repeats": [{"of": "a metal's optical spectrum", "report": ["Where the record gives no value, any figure that this repeat has for it isn't a value either.", "Optical spectrum by independent particles, in VASP with r²SCAN, on the structure that r²SCAN relaxed in our DFT code, without local fields or spin–orbit coupling. It takes from our DFT code what the highest bands add to ε₁. The free electrons' damping isn't calculated, but taken as 0.1 eV. VASP smears the transitions by 0.25 eV, against 0.1 in our DFT code, so more of the lowest ones' absorption can show at 0.5 eV.", "The free electrons' plasma energy is 3.39 eV (2.8 across c and 4.3 along c). The plasmon is given for light polarised along c, where the crystal conducts best. That polarisation's ε₁ first rises through zero at 9.59 eV, but with an ε₂ of 2.3 that is too damped to count as a plasmon. With such a loss a zero counts only if its width is under a fifth of its energy, and this one's width is 4.33 eV. The lowest zero that is sharp, or has little loss, is the plasmon at 16.08 eV.", "The transitions between bands give a mean ε₂ of 78 at 0.5 eV, 48 at 1 eV, 22 at 2 eV, 14 at 3 eV and 6.7 at 5 eV. For light polarised along c, their ε₂ is already over 1 at 0.3 eV, the lowest energy that is looked at, so no onset is given. A clear window, in which it stays under 1 just above the plasmon, is looked for only where the plasmon lies under 5 eV.", "At 633 nm (1.96 eV) the mean ε is −5.6 + 23i, so that −ε₁/ε₂ is 0.24, and a flat surface reflects 61%, as a mean over polarisations. With the polarisation, the reflectance runs from 59 to 63%, a contrast of 4 points.", "It reflects 53% at 450 nm, 58% at 550 nm and 62% at 650 nm. In daylight that is a lightness L* of 81, with a* = 1 (red is positive and green negative) and b* = 5 (yellow is positive and blue negative), for a chroma of 5.", "An opaque piece absorbs 38% of sunlight (AM1.5G), and a free film 10 nm thick, with its ε averaged over directions, would pass 22% of daylight.", "A sphere of it in water, far smaller than the wavelength, has a cross-section for absorption, in μm² for each μm³, of 15 from 400 to 700 nm and 4.1 from 700 to 1350 nm, as means over photon energy. It has no strong, clear peak between 0.5 and 5 eV, but rises to 70 by 5 eV. The sphere's plasmon needs ε₁ near −3.5 and a small ε₂.", "From 800 to 2500 nm the transitions between bands give a mean ε₂ of 49. Within that range their ε₂ is 78 at 0.5 eV, 59 at 0.75 eV, 48 at 1 eV, 39 at 1.25 eV and 32 at 1.5 eV.", "From 0.3 eV, the lowest energy that is looked at, to 0.99 eV, ε₁ is negative for one polarisation and positive for another. But to count as hyperbolic it has to be larger in size than ε₂ in both, and no such range is 0.05 eV wide. Within that stretch it comes nearest at 0.47 eV, where ε is 9.7 + 84i across c and −49 + 109i along c.", "These values are from the mean of the spectra on several k-meshes, whose plasma energies are 3.4, 3.4 and 3.4 eV.", "The f projector that our DFT code uses for Er was set by agreement with VASP, so the two codes aren't wholly independent here."]}], "notes_on_the_results": {"notes": ["The free electrons' plasma energy is 3.37 eV (2.9 across c and 4.1 along c). The plasmon is given for light polarised along c, where the crystal conducts best. That polarisation's ε₁ first rises through zero at 2.80 eV, but with an ε₂ of 16 that is too damped to count as a plasmon. The lowest zero that is sharp, or has little loss, is the plasmon at 16.02 eV.", "For light polarised along c, the ε₂ of the transitions between bands is already over 1 at 0.3 eV, the lowest energy that is looked at, so no onset is given. A clear window, in which it stays under 1 just above the plasmon, is looked for only where the plasmon lies under 5 eV.", "At 633 nm, depending on the polarisation, the reflectance runs from 60 to 63%, a contrast of 3 points.", "The absorption of a small sphere of it in water has no strong, clear peak between 0.5 and 5 eV, but rises to 70 μm² per μm³ by 5 eV. The sphere's plasmon needs ε₁ near −3.5 and a small ε₂.", "From 0.35 eV to 1.00 eV, ε₁ is negative for one polarisation and positive for another, and that is the widest of several such stretches. But to count as hyperbolic it has to be larger in size than ε₂ in both, and no such range is 0.05 eV wide. Within that stretch it comes nearest at 0.68 eV, where ε is 9.9 + 62i across c and −21 + 62i along c.", "The remaining notes are on the crystal's structure and ground state.", "The magnetic order is undecided, since no other order was obtained on this structure.", "A distortion to a lower symmetry strains the crystal by up to 1.3% and shifts atoms by up to 0.03 Å, which is averaged out in the structure that is given."]}, "run_times": {"this_property": ["Our DFT code, r²SCAN single point with independent-particle optics (12 atoms, 800 k-points, 97 empty bands, spin-polarised): 30 min on 16 vCPUs (AMD EPYC)."]}}